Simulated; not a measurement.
{"what": "Modifying a surface, as before an etch: added O, on bare Ge(111), with adatoms and rest atoms (2×2)", "coverage": "6 O atoms in the cell, which is 3.6 per nm², or 1/2 for each (1×1) cell of the unreconstructed face", "series": "The coverage changes, through 1, 3, 6, 12, 18, 24 and 36 in the cell.", "method": "Plane-wave PAW DFT in our DFT code, with a smooth cutoff centred on 570 eV, a Γ-centred 3×3 mesh, a dipole correction, and Gaussian smearing of 0.02 eV, extrapolated to zero. Slabs and gases were relaxed in r²SCAN+rVV10. RPBE, rev-vdW-DF2 and HSE06 are single points on the r²SCAN+rVV10 structures and lattice, and of those only rev-vdW-DF2 has dispersion. The cell keeps the untreated lattice, so a modified layer can be strained. Energies have no zero-point, thermal or spin–orbit terms, and none is a barrier. Each slab's energy had a search for lower electronic states, spin-polarised ones included (a lighter one in HSE06). Each gas is the lowest of a few shapes, in each functional's own lowest spin, which needn't be the measured ground state.", "starting_surface": "Ge₇₅H₁₂, over 166.3 Å². The slab was cut from the bulk crystal, with 3 bilayers, adatoms on T4 sites and an H-capped back. The lowest bilayer and its H are held. The (2×2) pattern is a model of the real face's larger c(2×8) reconstruction.", "search": "Basin hopping with short anneals, on the learned potentials PET-MAD-XS and PET-MAD-S (1.6), which have no spin, tried 7,008 structures, with the added atoms on the surface, in its bonds and beneath it. From the lowest, 200 more were tried on another learned potential. The lowest structures at a neighbouring coverage (after a further search) were also tried here, first on a learned potential. The surface's own atoms could move, but none was added or lost. A structure didn't count if a molecule had come off, if two like added atoms had bonded, if one lay among the held atoms, or if it stood over 6 Å above the starting top. DFT calculated 20 of them and relaxed 14, with PET-MAD-S choosing the optimiser's steps. The lowest in this cell needn't be the real surface's form, nor one that it can reach.", "known_errors": "This kind's check against measurements passed for structures, and missed for energies and levels. In r²SCAN+rVV10, 25 bond lengths of adatoms on metals, Si and Ge were off by a mean 1.3% (0.03 Å), and the commonest site was right in all 30 layers, though for I on Ni(100) the lowest structure was a rebuilt one, and not the measured overlayer. It overbound H, O, Cl and I on metals by a mean 12% of the bond to the free atom (0.41 eV in 14 cases, against a mark of 8%), and by 28% in the four with a halogen. On those 14, rev-vdW-DF2 erred by 12% and RPBE by 5%. They take the lowest calculated coverage, which can be below the measured one. In r²SCAN+rVV10, eight changes of a work function, ionisation energy or electron affinity were off by a mean 38% (0.51 eV, against a mark of 25%), and 11 of 12 measured signs were right. The largest error was 87% (2.6 eV), for O on diamond, where the search found a rebuilt layer that the real surface needn't have. No binding energy was checked on a semiconductor. Against nine measured enthalpies of reactions among main-group gases, the bare electronic energies were off by a mean 2% (0.16 eV) in r²SCAN+rVV10, 8% in RPBE, 5% in rev-vdW-DF2 and 2% in HSE06. Against four of tungsten's fluorides, which also lack spin–orbit coupling, r²SCAN+rVV10 overbound by a mean 7% (0.9 eV). Removal energies haven't been checked against measurements, and aren't etch rates. They can jump by several eV between coverages, with how well the hole heals. Of about 1,600 whose remaining atoms another calculation also reached, a fifth were over 10% lower with the rest in its lowest known form. RPBE's removal energies can be far below the others'. In one test each on Si, TiN and HfO₂, relaxing the slabs in RPBE at its own volume raised them by 1, 5 and 19% (up to 0.65 eV), which closed under a fifth of that difference. A second search, twice as hard and from another seed, ended over 0.05 eV a cell above or below the first in 3 of 78 plain overlayers, and in 33 of 76 rebuilt layers. Those 33 differed by a median 3% of the mean reaction energy (0.04 eV), and four by over 10%. On the same structures and one k-point, VASP differed from our DFT code by a mean 0.7% in both 173 reaction energies (0.01 eV) and 100 removal energies (0.03 eV). Lower structures can still have been missed. A rebuilt layer's shift of levels depends on the structure that its search ended in, which all the methods share. In 76 such layers a second search moved it by a mean 22% (0.24 eV) in r²SCAN+rVV10, and by up to 2 eV, with a change of sign. It moved 78 plain overlayers' shifts by a mean 4%, and seven of those by 0.05 to 0.5 eV.", "doubts": ["Some of these results are doubtful; see the notes after them."], "lowest_structure_in_r²SCAN+rVV10": "Back bonds broken in the cell: 9. Added atoms that lie beneath a neighbour: 6. Atoms other than H, N, O, S and halogens that lie over 1.2 Å from the starting places that they best match: 3 Ge (up to 1.3 Å).", "reaction_energies_eV (negative is downhill)": [{"reaction": "1/2 O₂(g) → O(surface)", "mean_from_the_starting_surface": {"r²SCAN+rVV10": -2.76, "RPBE": -2.35, "rev-vdW-DF2": -2.67, "HSE06": -2.64}, "methods_on_its_sign": "they agree", "mean_from_3_to_6_in_the_cell": {"r²SCAN+rVV10": -2.86, "RPBE": -2.48, "rev-vdW-DF2": -2.78, "HSE06": -2.77}}, {"reaction": "O(g) → O(surface)", "mean_from_the_starting_surface": {"r²SCAN+rVV10": -5.59, "RPBE": -5.25, "rev-vdW-DF2": -5.75, "HSE06": -5.35}, "methods_on_its_sign": "they agree"}, {"reaction": "H₂O(g) → O(surface) + H₂(g)", "mean_from_the_starting_surface": {"r²SCAN+rVV10": -0.27, "RPBE": 0.01, "rev-vdW-DF2": -0.24, "HSE06": -0.02}, "methods_on_its_sign": "too near zero to tell"}], "taking_off_an_atom": {"about": "The energy to take one atom of the surface into the gas, alone or with ligands from within 5 Å. PET-MAD-S ranked up to 12 unlike atoms that have enough within that reach, mostly with only their own and the nearest others, and DFT relaxed what the easiest of those left behind. That had no further search, so each value is an upper bound on its reaction's energy in this cell. A lone atom was taken from a modified site. Bonds and moves are net changes, since a like atom can drop into the hole. Only these products were tried.", "from_this_surface": [{"leaves_as": "Ge(g)", "its_unpaired_electrons_in_r²SCAN+rVV10": 2, "energy_eV": {"r²SCAN+rVV10": 5.75, "RPBE": 4.59, "rev-vdW-DF2": 5.04, "HSE06": 5.58}, "methods_on_the_sign": "they agree", "bonds_cut": {"Ge–Ge": 3, "Ge–O": 1}, "net_bonds_gained_by_the_rest": {"Ge–O": 1}, "atoms_tried": 2, "largest_move_of_the_rest_Å": 1.42}, {"leaves_as": "GeO(g)", "its_unpaired_electrons_in_r²SCAN+rVV10": 0, "energy_eV": {"r²SCAN+rVV10": 4.22, "RPBE": 2.44, "rev-vdW-DF2": 3.19, "HSE06": 3.98}, "methods_on_the_sign": "they agree", "bonds_cut": {"Ge–Ge": 3, "Ge–O": 2}, "net_bonds_gained_by_the_rest": {"Ge–Ge": 2}, "its_ligands": "It had none of its 1 ligand, and took 1 from other atoms.", "atoms_tried": 6, "largest_move_of_the_rest_Å": 0.53}], "from_the_starting_surface": [{"leaves_as": "Ge(g)", "its_unpaired_electrons_in_r²SCAN+rVV10": 2, "energy_eV": {"r²SCAN+rVV10": 4.41, "RPBE": 3.93, "rev-vdW-DF2": 4.42, "HSE06": 4.14}, "methods_on_the_sign": "they agree", "bonds_cut": {"Ge–Ge": 4}, "atoms_tried": 5, "largest_move_of_the_rest_Å": 0.51}]}, "the_modified_layer": {"about": "All in r²SCAN+rVV10, as means over each group. For the surface's own atoms, two numbers are the values before and after the modification. Bonds are judged by distance. A back bond joins two of the starting surface's atoms, other than H and terminal groups, and counts as broken once it's 25% longer or another atom has gone into it. ICOHP (more negative for a stronger covalent bond, and not a bond energy) and the bond order ICOBI come from our DFT code's own, still provisional projection, and compare only between bonds of the same elements. Bader's charges are left out where their basins are in doubt. Löwdin's depend on the projection, and show only trends.", "added_atoms": [{"atoms": "6 O, bonded to 2 Ge, with at least one of those over 0.6 Å above it", "height_over_those_Å": 0.43, "Bader_charge_e": -1.26, "Löwdin_charge_e": -0.72, "O–Ge": {"length_Å": 1.802, "ICOHP_eV": -7.01, "ICOBI": 0.84}}], "lowest_and_highest_added_atom_over_the_starting_top_Å": [0.33, 0.33], "mean_distance_to_the_nearest_like_added_atom_Å": {"O": 2.87}, "the_surface's_atoms": [{"atoms": "6 Ge, bonded to 1 O of the added atoms", "rise_Å": 0.03, "Bader_charge_e": [-0.06, 0.67], "change_of_Löwdin_charge_e": 0.47, "back_bonds_an_atom": {"before": 4.0, "kept": 3.0, "broken": 1.0}, "kept_back_bonds": {"to": "Ge", "length_Å": [2.498, 2.467], "ICOHP_eV": [-4.74, -5.08], "ICOBI": [0.844, 0.824]}}, {"atoms": "3 Ge, bonded to 2 O of the added atoms", "rise_Å": 1.22, "Bader_charge_e": [0.14, 1.25], "change_of_Löwdin_charge_e": 0.69, "back_bonds_an_atom": {"before": 4.0, "kept": 1.0, "broken": 3.0}, "kept_back_bonds": {"to": "Ge", "length_Å": [2.633, 3.242], "ICOHP_eV": [-3.6, -1.09], "ICOBI": [0.764, 0.236]}}], "broken_back_bonds_in_the_cell": 9}, "levels_eV": {"about": "The edges are the highest filled and lowest empty levels on the mesh, from the vacuum over the top face. The whole slab's are often states of its untreated back, so the upper half's take only levels with a third or more of their weight above about the starting slab's middle, and can jump by 1 eV or more as a level crosses that share. They are a thin slab's, which may be surface states, and aren't the bulk's ionisation energy or electron affinity.", "edges": {"r²SCAN+rVV10": {"before": {"whole_slab": [-4.66, -4.32], "upper_half": [-4.66, -4.32]}, "after": "little or no gap, with the Fermi level at -5.13"}, "HSE06": {"before": {"whole_slab": [-4.73, -4.1], "upper_half": [-4.73, -4.1]}, "after": {"whole_slab": [-5.25, -5.05], "upper_half": [-5.25, -5.05]}}}, "rise_of_the_vacuum_level_over_the_held_atoms'_potential": {"r²SCAN+rVV10": 0.49, "RPBE": 0.47, "rev-vdW-DF2": 0.45, "HSE06": 0.51}}, "other_structures": {"others_that_r²SCAN+rVV10_relaxed_to_within_0.01_to_0.2_eV_a_cell": 2, "some_with_other_sites_or_bonds (which needn't be the next lowest)": [{"r²SCAN+rVV10_energy_above_this_one_eV_a_cell": 0.09, "added_atoms": "6 O bonded to 2 Ge, with at least one of those over 0.6 Å above it. Broken bonds of the surface's own: 12."}]}, "structure": {"about": "Relaxed in r²SCAN+rVV10, in Cartesian Å, and without its 60 deepest atoms.", "cell": [[13.856, 0.0, 0.0], [-6.928, 12.0, 0.0], [0.0, 0.0, 30.0]], "added": ["O 0.57 7.86 12.54", "O 3.06 6.43 12.54", "O 7.50 3.86 12.54", "O -3.87 10.43 12.54", "O 9.99 2.43 12.54", "O -6.35 11.86 12.54"], "others": ["Ge 2.16 7.74 13.42", "Ge 9.09 3.74 13.42", "Ge -4.77 11.74 13.42", "Ge 3.40 9.89 11.33", "Ge 10.33 5.89 11.33", "Ge 3.40 1.89 11.33", "Ge -3.63 10.10 10.80", "Ge 7.10 3.91 10.80", "Ge 0.17 7.91 10.80", "Ge 3.30 6.10 10.80", "Ge 10.23 2.10 10.80", "Ge -6.76 11.91 10.80", "Ge -0.01 11.98 10.39", "Ge 6.92 7.98 10.39", "Ge -0.01 3.98 10.39", "Ge -1.21 9.90 10.22", "Ge 5.71 5.90 10.22", "Ge 12.64 1.90 10.22", "Ge 5.63 2.02 10.16", "Ge -4.53 7.88 10.16", "Ge 2.40 11.88 10.16", "Ge 5.63 10.02 10.16", "Ge 2.40 3.88 10.16", "Ge -1.30 6.02 10.16", "Ge 2.40 8.16 9.85", "Ge 9.33 4.16 9.85", "Ge 2.40 0.16 9.85"]}, "notes_on_the_results": {"doubts": ["It has little or no gap in r²SCAN+rVV10, and the mesh was chosen for a slab with one."]}, "run_times": ["r²SCAN+rVV10 relaxation of the starting surface in our DFT code, with other functionals' single points (87 atoms): 3,707 s on 16 vCPUs (Intel Xeon Platinum 8375C).", "r²SCAN+rVV10 relaxations of a gas in our DFT code, with other functionals' single points, 6 runs (1 to 3 atoms): 29 to 800 s each on 8 vCPUs (AMD EPYC).", "relaxations with the treatment undone, on the learned potential PET-MAD-S (1.6): 28 s on 16 vCPUs (AMD EPYC 9755).", "r²SCAN+rVV10 relaxations of the surfaces that products leave behind, in our DFT code, with other functionals' single points (86 atoms): 8,936 s on 32 vCPUs (AMD EPYC 9755).", "HSE06 single points in our DFT code, from r²SCAN+rVV10's states, 2 runs (87 to 93 atoms): 128 to 206 s each on one H100.", "basin hopping on the learned potentials PET-MAD-XS and PET-MAD-S (1.6), 3 runs (93 atoms): 788 to 1,107 s each on 16 vCPUs (AMD EPYC, Intel Xeon).", "random changes to structures, with no calculation: 6 s on 4 vCPUs (AMD EPYC).", "relaxations with a learned potential, and not DFT, 2 runs (93 atoms): 2 to 7 s each on one shared H100.", "r²SCAN+rVV10 relaxations of a coverage's candidates in our DFT code, with other functionals' single points (93 atoms): 12,770 s on 32 vCPUs (AMD EPYC 9755).", "r²SCAN+rVV10 relaxations of the surfaces that products leave behind, in our DFT code, with other functionals' single points (91 atoms): 8,358 s on 60 vCPUs (AMD EPYC)."]}